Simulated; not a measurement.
{"formula": "SrGa2", "space_group": "Imma", "property": "orbital make-up of the electronic states", "method": {"name": "r²SCAN, with Löwdin's projections of the states", "program": "our DFT code", "known_error": "In our tests on 61 crystals, our DFT code and VASP agreed within 0.05 eV on a centre and 1 point on a share nine times in ten, but another choice of orbitals often changes a share by 10 to 60% of itself, and typically moves a centre by 0.1 eV, or by 0.3 for an early metal's d and 0.7 for a metal's p."}, "notes": ["Our DFT code projects the states on free atoms' orbitals, made orthogonal by Löwdin's method, and our own script averages over energy, so counts and shares are approximate.", "A shell's centre is the mean energy of the middle 80% of its filled states, over all its element's atoms, and its marks are the means around their 10% and 90% points. Its count includes its share of the bonds, so a formally empty shell has one too.", "Energies are from the Fermi level, and states are counted down to −17 eV. A shell may have gaps between its marks, so its centre is a mean and needn't be a level. Weight in a distant band can pull a mark far out, and the centre too.", "Densities of states are of both spins, and are converged to about 5%, except beside narrow peaks and in dips. Those at the Fermi level are averaged over about 0.1 eV, so beside a steep edge they take in its tail.", "The rest of the states lies in shells that aren't named, such as most elements' outer s, or in no orbital, as between the atoms. Most metals' empty p shells aren't projected on, so their neighbours' counts and shares take in part of that weight.", "The empty d shell of Sr is projected on for the shares, and not for the counts.", "The d shell of Sr is wide enough to take in part of the neighbours' states, so its weight at the Fermi level can be too high."], "caution": "The crystal's structure or ground state is in some doubt; see the notes after the results.", "values": {"filled_shells": {"Ga 4s": {"electrons_per_atom": 1.2, "centre_eV": -6.6, "lower_mark_eV": -8.9, "upper_mark_eV": -3.1}, "Ga 4p": {"electrons_per_atom": 2.5, "centre_eV": -2.75, "lower_mark_eV": -7.0, "upper_mark_eV": -0.9}}, "states_at_the_fermi_level_per_eV_per_atom": 0.16, "mean_states_per_eV_per_atom_in_ranges_from_the_fermi_level": {"−1.5 to 0 eV": 0.35, "−0.3 to 0 eV": 0.16, "0 to 0.3 eV": 0.17, "0 to 1.5 eV": 0.5}, "shares_at_the_fermi_level_percent": {"Ga 4p": 55, "Sr 4d": 26, "Ga 4s": 13, "the rest": 6}, "states_at_the_fermi_level_per_eV_per_atom_of_its_element": {"Sr 4d": 0.12, "Ga 4s": 0.031, "Ga 4p": 0.13}}, "structure": {"cell": {"a": 4.71, "b": 7.738, "c": 7.711}, "sites": [["Sr", "4e", 0, 0.25, 0.0476], ["Ga", "8h", 0, 0.069, 0.6604]], "relaxed_in": "r²SCAN", "starting_structure": "a calculated one from the Alexandria database"}, "ground_state": {"method": "r²SCAN", "program": "our DFT code", "energy_above_hull_meV_per_atom": 49, "magnetic_order": "none"}, "notes_on_the_results": {"notes": ["Within 1.5 eV of the Fermi level the density of states, per eV and atom and averaged over about 0.1 eV, is highest (0.71) at the upper end of that range. Within 1.5 eV of the Fermi level it is lowest (0.15) at +0.10 eV.", "The remaining notes are on the crystal's structure and ground state.", "The crystal lies 49 meV per atom above another structure of this formula, one from the Materials Project in space group P6/mmm."]}, "run_times": {"this_property": ["Our DFT code, r²SCAN single point with density of states, 2 runs (6 atoms, 9×9×9 k-mesh, 16×16×16 k-mesh for the density of states): 24 to 27 s each on 16 vCPUs (Intel Xeon).", "Of these, the runs added for the analysis of the shells (methods run: r²SCAN) used 6.4 vCPU-minutes.", "Of these, the runs added for the analysis of the Fermi level (methods run: r²SCAN) used 7.2 vCPU-minutes.", "A calculation may also rest on runs that weren't added for it."]}}